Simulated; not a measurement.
{"series": "Decomposition of MoO(L)4 in the gas", "what_changes": "the ligand L", "about": "These values are gathered from the members' own records, and the series may have further members that aren't given here. A pair of members is compared in the methods that have both. The methods disagree on it if two put it in opposite orders, each by more than any stated margin, and it's otherwise too close to tell if one is within that margin. Signs are counted likewise. A percentage is null where the mean size is within the margin. Agreement between methods doesn't show that they're right.", "quantities": [{"quantity": "log10 of the forward rate per second of the first step of decomposition, or of a ceiling on it, at 300 °C", "methods_and_checks": ["Single points in Gaussian bases in the DFT code, on PBE0-D3(BJ) structures, for the single steps that a search with the learned potential OrbMol-v2 found likeliest. Saddles have transition-state theory's rates, and bonds that break without one a ceiling, from rejoining at every collision. The rates are for 10 Pa of the vapour in 100 Pa of N2, and are forward ones alone, so less is lost where the products rejoin. Surfaces, chains and routes of several steps aren't counted, and can be far faster. Against 5 measured rates of silanes' and aluminium alkyls' eliminations at high pressure, the rates were off by a mean factor of 18.1 in ωB97M-V, 19.8 in PBE0-D3(BJ) and 86.0 in r²SCAN-D4. As free-energy barriers, in ωB97M-V, 8 differences between them of over 0.2 eV (0.68 on average) were 29% off, and 100% had the right sign. So ωB97M-V missed our pass mark (tenfold, with differences under 50% off and 85% right in sign). No transition metal's rate was checked, nor the slowing at low pressure."], "members": [{"member": "MoOBr4", "note": "In ωB97M-V at 300 °C the fastest is MoOBr4 → MoOBr3 + Br, which has only a ceiling. It's for single molecules, with no oligomer counted. Its own record has doubts.", "ωB97M-V": 4.3, "PBE0-D3(BJ)": 2.3, "r²SCAN-D4": 0.7, "ωB97M(2)": 2.1, "CCSD(T)": 2.7}, {"member": "MoOCl4", "note": "In ωB97M-V at 300 °C the fastest is MoOCl4 → MoOCl3 + Cl, which has only a ceiling. Each channel is weighted by the share of the formula units that are in its reactant. Its own record has doubts.", "ωB97M-V": -0.9, "PBE0-D3(BJ)": -2.3, "r²SCAN-D4": -4.3, "ωB97M(2)": -2.4, "CCSD(T)": -1.6}, {"member": "MoOF4", "note": "In ωB97M-V at 300 °C the fastest is MoOF4 → MoOF3 + F, which has only a ceiling. Each channel is weighted by the share of the formula units that are in its reactant. Its own record has doubts.", "ωB97M-V": -19.4, "PBE0-D3(BJ)": -19.6, "r²SCAN-D4": -23.5, "ωB97M(2)": -20.7, "CCSD(T)": -19.9}, {"member": "MoOI4", "note": "In ωB97M-V at 300 °C the fastest is MoOI4 → MoOI3 + I, which has only a ceiling. It's for single molecules, with no oligomer counted. Its own record has doubts.", "ωB97M-V": 6.2, "PBE0-D3(BJ)": 5.0, "r²SCAN-D4": 4.9, "ωB97M(2)": 5.9}], "agreement": {"margin": 0.5, "all methods": {"on_each_member's_sign": {"agree": 4, "disagree": 0}, "on_each_pair's_order": {"agree": 6, "disagree": 0}}, "PBE0-D3(BJ) against ωB97M-V": {"on_each_member's_sign": {"agree": 4, "disagree": 0}, "on_each_pair's_order": {"agree": 6, "disagree": 0}, "mean_difference": -1.2, "mean_absolute_difference_as_percent_of_the_mean_size": 15.6, "mean_absolute_difference_in_changes_between_members_as_percent_of_their_mean_size": 6.8}, "r²SCAN-D4 against ωB97M-V": {"on_each_member's_sign": {"agree": 4, "disagree": 0}, "on_each_pair's_order": {"agree": 6, "disagree": 0}, "mean_difference": -3.1, "mean_absolute_difference_as_percent_of_the_mean_size": 40.3, "mean_absolute_difference_in_changes_between_members_as_percent_of_their_mean_size": 10.5}, "ωB97M(2) against ωB97M-V": {"on_each_member's_sign": {"agree": 4, "disagree": 0}, "on_each_pair's_order": {"agree": 6, "disagree": 0}, "mean_difference": -1.33, "mean_absolute_difference_as_percent_of_the_mean_size": 17.2, "mean_absolute_difference_in_changes_between_members_as_percent_of_their_mean_size": 7.2}, "CCSD(T) against ωB97M-V": {"on_each_member's_sign": {"agree": 3, "disagree": 0}, "on_each_pair's_order": {"agree": 3, "disagree": 0}, "mean_difference": -0.933, "mean_absolute_difference_as_percent_of_the_mean_size": 11.4, "mean_absolute_difference_in_changes_between_members_as_percent_of_their_mean_size": 4.6}}}]}